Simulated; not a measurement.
{"film": "Cu", "face": "Cu(111)", "precursor": "[Cu(Me-amd)]2", "co_reactants": ["H2O2"], "abbreviations": {"HMe-amd": "N,N'-dimethylacetamidine, C4H10N2", "Me-amd": "N,N'-dimethylacetamidinate, C4H9N2"}, "about": "A calculated cycle of thermal atomic layer deposition (ALD), in growth on one face of the film itself, so it says nothing of nucleation on another material. Its values are calculated, and use a measurement only where they say so. The precursor and the process may never have been tried, and volatility wasn't calculated. * marks an adsorbed species, (g) a gas and (s) a solid. Formulas show which atoms are joined, and no multiple bonds.", "caveat": "In rev-vdW-DF2's tests of this slab with Cl, CO and an adatom, a finer k-mesh than the energies' moved an energy of adsorption by up to 0.02 eV (1.4%), a wider cell (where the site was the same) by 0.03 eV (2.2%), and more held layers by 0.04 eV (3.0%), where the percentages are of those energies' mean size.", "series": ["Thermal ALD on Cu(111) with H2O2, in which the metal's precursor changes", "Thermal ALD on Cu(111) from [Cu(Me-amd)]2, in which the co-reactant changes", "Thermal ALD from [Cu(Me-amd)]2 and H2O2, in which the film or its face changes"], "conditions": "[Cu(Me-amd)]2 at 10 Pa for 2 s, then H2O2 at 100 Pa for 10 s, each followed by 5 s in vacuum. Single Cu(Me-amd) units are in equilibrium with larger molecules, which are taken to land as such units with no barrier.", "method": {"slab": "The slab was cut from the crystal at rev-vdW-DF2's lattice (a = 3.608 Å), and is 6.2 Å thick, with its lowest 50% of atoms held.", "dft": "Plane-wave PAW DFT in our DFT code. Each adsorbed fragment and each step was calculated alone on a slab about 11 to 14 Å wide. Learned potentials proposed poses and paths, and rev-vdW-DF2 gave the structures and the adsorbates' harmonic vibrations. r²SCAN+rVV10, optB88-vdW and RPBE are single points on those. optB88-vdW is close kin to rev-vdW-DF2, so their agreement shows little. RPBE has no dispersion, and can leave a molecule unbound on those structures, which acts as a false barrier to its landing, so its kinetics means little for bulky precursors.", "network": "The steps were listed by rule: the loss of each ligand, the scissions of small fragments, chosen transfers of H and of ligands, and the ways to volatile products. A step outside that list may be faster. A metal complex or silane that any of our cycles doses is taken only in the pose in which it lands, even where a step makes it on the face. Some have a form that is lower by 0.2 to about 2 eV, so such a step can be far too slow. A larger ligand breaks down only by the one or two routes that a rough search with the learned potential PET-MAD found easiest, and takes H in one order. That choice matters: for one Ru precursor, adding other cycles' carbon fragments cut the growth 7 to 600 times, and the precursor's own deposition thousands of times.", "rates": "Harmonic transition-state theory, on the adsorbates' own modes less a saddle's lowest, with those under 50 cm⁻¹ raised to that, and ideal gases with their full entropy. There's no tunnelling, and equivalent paths count once. Diffusion and a molecule's landing in its adsorbed state are assumed to have no barrier. An atom joins or leaves a solid, with no barrier, as a bare adatom. On a flat face a lone one usually lies well above the solid, so the last ligand may leave more easily at a real step or island. A metal atom can also do so with one of the face's O, as at a kink, and in a further run with one halogen. Either can give etching, which may or may not be real. Where DFT's layers of a compound film's own elements, or of Al or Zn, gather into islands, atoms also pass straight between those and the solids, which can speed etching as well as growth, though a step's values are a lone adatom's. Other atoms first have to leave theirs.", "simulation": "Our own mean-field rate equations, with 15 sites a nm² and nothing fitted to measurements, ran from the clean face for up to 100 cycles. Residues can go on building up for thousands, so even a growth that isn't marked as still changing may later fall, or stop. By-products never return, one with a metal, Si or B but no C or H leaves no faster than its vapour pressure in that functional allows (where it isn't also a reactant, and the calculated solids and 100 Pa of O2 can make it up; RPBE's is often many powers of ten above the others', and can give false etching), and the face keeps its structure. In a cycle, residues stay on top and block the face, and a solid that their chemical potentials favour is only noted. The precursor was also run by itself, on the steps that all its cycles on this face share, and once more with its metal's carbides, nitrides, oxides and phosphides free to grow and one atomic layer of the film within reach. Any carbon of its own can also become graphite, with no barrier, in a third such run, and in no other. In those three its own O, and its N except on a nitride, are crowded as its other fragments are. No other solid has a surface of its own, so the model can miss the growth of an oxide that ends a real window. The cycles ended sooner only where they repeated exactly, or were very slow to integrate. Any others are marked as still changing if their deposit varied by over 5% plus 0.005 atoms a nm² in the last 30, unless they swing. A swing's mean can depend on the time steps. Bare foreign adatoms that are under 1e-20 a site name no solid, unless the face also holds islands of them, or bare carbon chains.", "crowding": "A fragment's binding weakens as in DFT's layers of it, or of one with the same two or more atoms other than H, and steeply beyond the densest, which a small cell can make too sharp for a large ligand. Any other, and NH3, is raised by the layer's spreading pressure times its van der Waals footprint, and if it's volatile by at most its binding. Any attraction in DFT's layers is left out, unless single atoms gather into islands. A gas with a calculated vapour pressure counts as volatile above 1e-4 Pa, a sharp switch that can itself start or stop the growth. Only this cycle's own layers lend their curves, so another cycle on this face may crowd the same fragment differently. A molecule that may lie on top of the layer takes almost no room, so one that evaporates slowly can pile up past a layer. A metal complex's saddle is raised as its reactants are, and any other by the mean of its two sides. There are no hydrogen bonds between unlike species, so NH3 and H2O are hindered too much. In 5678 of our rev-vdW-DF2 calculations of a fragment or a saddle in a layer of another, made after this rule was chosen, the mean rise was 0.52 eV, and 0.80 eV by this rule, whose mean error was 0.50 eV (77% of the rises' mean size). 40% of those layers were of O, CO, Cl or F, and 75% on pure metals. A full layer can jam, since a step's products need their whole size in it, which can give a false lack of growth. Growth can be very sensitive to those sizes: making one residue 7% smaller cut one cycle's a hundredfold, and giving fragments that differ only in H their own sizes, in place of one, moved some onsets by over 200 K, in several functionals alike. The model also assumes that H crowds only H, that bare metal atoms crowd only each other, that a co-reactant's own O, N, halogen, Si, B, Al or Zn species crowd only each other (but for O beside a halide or oxide precursor), and that all the rest crowd each other. In DFT's layers those groups do crowd each other. The assumption stands in for a real layer's defects and for reactions on top of it, so the groups' amounts can add up to more than a real face holds. One further run has a single group. Where a layer was calculated in two cells, and its lone fragment binds more strongly in the wider one than in the narrower, that gain is left out, as is any smaller repulsion."}, "checks_against_measurements": ["This model missed our pass mark against published processes (70% of each outcome right, and temperatures within 50 K, better than guessing their median and 75% in order). So did an earlier version, whose cases guided its changes. It ran at its own doses, on flat faces, and is fitted to no case, but wasn't built blind to any. Growth counted, self-limited or not, at any temperature that the paper tried, unless one foreign solid stayed favoured. The figures are rev-vdW-DF2's. Its new cases are too few for a pass. Of 6 processes that grew the metal, it grew it in 3, but all of those are just old cases with one more dose. In 6 that grew an oxide or a nitride, it grew no metal, but nothing else either. For 7 precursors, its temperatures of decomposition were a mean 219 K from the published ones (42% of the absolute temperature; +162 K with its sign), or 120 K (23%; +40 K) if their carbon can become graphite, against 85 K for guessing their median. Many of the published ones are only upper bounds, and one is disputed. On the old cases, which are no test of the changes, it grew the metal in 19 of the 24 that did (RPBE in 4, and rev-vdW-DF2 in 2 if every adsorbate crowds every other), and wrongly in 3 of the 11 that didn't. It was off by 78 K (16%; +58 K) in 18 lowest reported temperatures of growth, against 47 K for guessing, and by 267 K (50%; +255 K) in 8 of decomposition, or 126 K (24%; +37 K) with graphite, against 86 K. Temperatures outside 50 to 650 °C count as those ends, and without graphite 9 of the 15 precursors didn't decompose below 650 °C. Most of the processes that grew the metal burn the ligands of Ru, Rh or Ir, and none confirms the model's growth from a chloride, or of a silicide or an aluminide.", "The model also missed our pass mark on published processes for Co, Cu, Ni, Pt, W and four nitrides, with no silicide or aluminide among them. They were listed beforehand, but the model was then changed after runs on closely related cycles, and a few weren't calculated. In rev-vdW-DF2 it grew the metal in 13 of 15 that did (7 if every adsorbate crowds every other, and 4 in RPBE), though two of those were only a Cu precursor's own decomposition. The count stayed at 13 until more of nitrogen's steps were added, which made it 14, but that came after these results had been seen, so the gain is no test. It grew the metal in just 2 of 12 more that had been set aside as poorer tests. It grew a conducting nitride in 2 of 10 that did, and only from 450 °C. Of 28 that gave an oxide, another nitride or nothing, it wrongly grew the conductor in 11 (4 with that crowding), and nothing in 14. With O₂ or O₃ as the only co-reactant, all 12 processes of Co, Cu, Ni and W really gave oxides, but it gave the metal in 7. It was off by a mean 122 K (23% of the absolute temperature; +89 K with its sign) in 11 lowest reported temperatures of growth, most of all on the nitrides, against 79 K for guessing their median. In 11 temperatures of decomposition, many only bounds and none on Cu or Ni, it was off by 264 K (51%; +264 K), or 135 K (26%; +84 K) with graphite, against 66 K. Those figures count as 650 °C the 2 that didn't grow below that, and the 7 that didn't decompose (1 with graphite).", "Against the tabulated enthalpies of 26 whole reactions of 12 precursors (halides, carbonyls and RuO₄), for each molecule of precursor, the mean absolute error was 1.57 eV (47% of the mean size) in rev-vdW-DF2, 1.59 (47%) in r²SCAN+rVV10, 1.94 (57%) in optB88-vdW and 1.76 (52%) in RPBE. Every one was too far uphill in every method, so the methods' spread doesn't show this error. VASP repeated three of them in all but RPBE, and was a further 0.05 to 0.36 eV uphill (2% to 13% of the error). In rev-vdW-DF2, 93 differences between them of over 0.3 eV (5.1 on average) were 15% off, and 95% had the right sign. So rev-vdW-DF2 missed our pass mark (0.5 eV and 15%). For 3 that burn two precursors' ligands, the mean absolute error was 5.53 eV (8.9% of the mean size) in rev-vdW-DF2, 4.46 (7.1%) in r²SCAN+rVV10, 5.67 (9.1%) in optB88-vdW and 4.88 (7.8%) in RPBE. So rev-vdW-DF2 missed our pass mark (the same).", "Against 15 barriers of small molecules on Ru, Rh, Ir and NiAl, derived from measurements (three are those of functionals that match molecular beams, one of them RPBE), the mean absolute error was 0.41 eV (46% of the mean size) in rev-vdW-DF2, 0.50 (55%) in r²SCAN+rVV10, 0.35 (39%) in optB88-vdW and 0.16 (18%) in RPBE. On average rev-vdW-DF2 put the 7 from the gas 0.56 eV (77%) too low, the 5 splittings on the surface 0.29 eV (31%) too low and the 3 recombinations 0.28 eV (22%) too high. In rev-vdW-DF2, 29 differences between them of over 0.2 eV (0.87 on average) were 58% off, and 86% had the right sign. So rev-vdW-DF2 missed our pass mark (0.2 eV and 25%, with differences under 50% off and 85% right in sign). RPBE met it. Trends between faces are barely tested. No measured case had a halogen, a precursor or a large ligand, or was on Mo or a silicide.", "Against 9 binding energies of H, O and small molecules on Ru, Rh and Ir, derived from measurements, the mean absolute error was 0.33 eV (29% of the mean size) in rev-vdW-DF2, 0.49 (43%) in r²SCAN+rVV10, 0.33 (29%) in optB88-vdW and 0.29 (25%) in RPBE. In rev-vdW-DF2, all of them were too strong. RPBE's error is mostly that of NH₃ and two alkanes, which it binds too weakly or not at all. In rev-vdW-DF2, 7 differences between them of over 0.2 eV (0.61 on average) were 25% off, and 100% had the right sign. So rev-vdW-DF2 missed our pass mark (0.2 eV and 25%, with differences under 50% off and 85% right in sign). Trends between faces are barely tested. No measured case had a halogen, a precursor or a large ligand, or was on Mo or a compound."], "this_network": {"fragments": 98, "steps": {"with a saddle": 188, "with no saddle on their lowest proposed path": 2, "with an estimated top": 1}, "layers": 17}, "how_steps_are_given": "Each functional's list is the reaction energy and the barrier (electronic, in eV), and log10 of the rate constant per second at 200, 300 and 400 °C. All are for the bare face, and count from reactants that lie apart, so crowding changes them. A rate is the constant times each reactant's coverage, and a landing's is for one site at its dose's pressure. The bonds and the prefactor are rev-vdW-DF2's, and the prefactor goes with the electronic barrier at 300 °C. The lists of fastest steps rank only scissions, chosen transfers and desorption, and not additions or most other reverse steps, which may be faster.", "cycle": {"simulation": "rev-vdW-DF2's at 125 °C", "outcome": "growth; the deposit rises steeply with a longer dose of [Cu(Me-amd)]2, to several layers", "its last cycle's balance for each Cu atom, to two figures, without traces but with side reactions, which an endless supply of gas can make huge": "0.5 [Cu(Me-amd)]2(g) + 1.8 H2O2(g) → Cu(s) + 0.059 HMe-amd(g) + 0.94 CH3NC(CH3)NCO(g) + 0.56 H2(g) + 2.6 H2O(g)", "route": "One closed route along that cycle's net flows, for one unit of Cu. Others run beside it, so its net reaction needn't be the balance.", "net": {"reaction": "1/2 [Cu(Me-amd)]2(g) + 5/2 H2O2(g) → Cu(s) + CH3NC(CH3)NCO(g) + 4 H2O(g)", "electronic energy, and free energy at 200, 300 and 400 °C with each gas at 1 bar, in eV": {"rev-vdW-DF2": [-7.28, -8.88, -9.19, -9.5], "r²SCAN+rVV10": [-7.65, -9.25, -9.56, -9.86], "optB88-vdW": [-7.2, -8.8, -9.11, -9.42], "RPBE": [-7.54, -9.15, -9.46, -9.76]}, "agreement": "The functionals agree on the sign at 300 °C, where they differ by up to 0.45 eV, or 5% of its mean size.", "by_other_methods": {"about": "Enthalpy at 298 K, partly from measurement. The gases and the solid's free atoms are in each method, in Gaussians, with rev-vdW-DF2's vibrations. The atoms condense by their elements' measured enthalpies of sublimation (CRC Handbook, 2000), and a compound forms from its elements in rev-vdW-DF2. It has no spin–orbit coupling, whose lowering of a heavy atom would put deposition further downhill. No rate or simulation uses it. Against the tabulated enthalpies of 12 reductions of gaseous halides and oxides by H₂, the mean absolute error was 0.46 eV (20% of the mean size) in ωB97M-V, 0.55 (23%) in ωB97M(2) and 0.35 (15%) in CCSD(T). So ωB97M-V missed our pass mark (0.5 eV and 15%). On the 26 reactions by which the slabs' methods were checked, the mean absolute error was 0.72 eV (21% of the mean size) in ωB97M-V, 0.85 (25%) in ωB97M(2) and 0.32 (9.4%) in CCSD(T). On the 3 that burn ligands, the mean absolute error was 1.68 eV (2.7% of the mean size) in ωB97M-V, 1.68 (2.7%) in ωB97M(2) and 0.32 (2.1%) in CCSD(T) (on the 1 that gave a value). No scored case had Rh or Ir.", "enthalpy_at_25_°C_eV": {"CCSD(T)": -7.44, "ωB97M-V": -7.7, "ωB97M(2)": -7.46}}}, "doses": [{"dose": "[Cu(Me-amd)]2", "sum": "1/2 [Cu(Me-amd)]2(g) + 5/2 O* → Cu(s) + CH3NC(CH3)NCO(g) + 3/2 H2O(g)", "steps": [{"step": "[Cu(Me-amd)]2(g) → 2 Cu(Me-amd)*", "times": "1/2", "rev-vdW-DF2": [-1.47, 0.0, 3.7, 3.6, 3.6], "r²SCAN+rVV10": [-2.26, 0.0, 3.7, 3.6, 3.6], "optB88-vdW": [-1.63, 0.0, 3.7, 3.6, 3.6], "RPBE": [0.97, 0.97, -12.7, -10.7, -9.3]}, {"step": "Cu(Me-amd)* → Cu* + Me-amd*", "rev-vdW-DF2": [0.08, 0.15, 11.3, 11.5, 11.7], "r²SCAN+rVV10": [0.14, 0.2, 10.7, 11.0, 11.3], "optB88-vdW": [0.07, 0.13, 11.4, 11.6, 11.8], "RPBE": [-0.04, 0.13, 11.5, 11.7, 11.9], "bonds_at_the_saddle": "Cu–N 2.87 Å", "log10_prefactor": 12.8}, {"step": "Cu* → Cu(s)", "reaction_energy_eV": {"rev-vdW-DF2": -0.81, "r²SCAN+rVV10": -0.97, "optB88-vdW": -0.76, "RPBE": -0.7}}, {"step": "Me-amd* + O* → CH3NC(CH3)NCH2* + OH*", "rev-vdW-DF2": [0.05, 0.86, 4.6, 5.9, 6.9], "r²SCAN+rVV10": [-0.04, 0.98, 3.3, 4.9, 6.0], "optB88-vdW": [0.12, 0.91, 4.1, 5.5, 6.5], "RPBE": [0.27, 0.97, 3.5, 5.0, 6.1], "bonds_at_the_saddle": "C–H 1.45 Å, H–O 1.16 Å", "log10_prefactor": 13.5}, {"step": "CH3NC(CH3)NCH2* + O* → CH3NC(CH3)NCH2O*", "rev-vdW-DF2": [-0.73, 0.26, 9.6, 10.1, 10.5], "r²SCAN+rVV10": [-0.62, 0.42, 7.8, 8.7, 9.3], "optB88-vdW": [-0.75, 0.19, 10.2, 10.6, 10.9], "RPBE": [-0.84, 0.2, 10.1, 10.6, 10.9], "bonds_at_the_saddle": "C–O 2.30 Å", "log10_prefactor": 12.3}, {"step": "CH3NC(CH3)NCH2O* + O* → CH3NC(CH3)NCHO* + OH*", "rev-vdW-DF2": [-0.91, 0.82, 5.6, 6.9, 7.8], "r²SCAN+rVV10": [-0.85, 0.97, 4.0, 5.6, 6.7], "optB88-vdW": [-0.9, 0.86, 5.2, 6.6, 7.5], "RPBE": [-1.06, 0.86, 5.2, 6.5, 7.5], "bonds_at_the_saddle": "C–H 1.32 Å, H–O 1.33 Å", "log10_prefactor": 14.1}, {"step": "CH3NC(CH3)NCHO* → CH3NC(CH3)NCO* + H*", "rev-vdW-DF2": [0.73, 1.25, 2.1, 4.2, 5.6], "r²SCAN+rVV10": [0.66, 1.25, 2.2, 4.2, 5.7], "optB88-vdW": [0.81, 1.35, 1.1, 3.3, 4.9], "RPBE": [0.8, 1.33, 1.3, 3.5, 5.1], "bonds_at_the_saddle": "C–H 1.70 Å", "log10_prefactor": 15.2}, {"step": "CH3NC(CH3)NCO* → CH3NC(CH3)NCO(g)", "rev-vdW-DF2": [1.22, 1.22, 5.9, 8.0, 9.5], "r²SCAN+rVV10": [1.67, 1.67, 1.1, 4.1, 6.2], "optB88-vdW": [1.26, 1.26, 5.4, 7.7, 9.2], "RPBE": [-0.22, 0.0, 13.0, 13.1, 13.1], "log10_prefactor": 18.7}, {"step": "2 OH* → H2O* + O*", "times": "3/2", "rev-vdW-DF2": [0.55, 0.55, 8.4, 9.3, 9.9], "r²SCAN+rVV10": [0.78, 0.78, 5.9, 7.5, 8.5], "optB88-vdW": [0.56, 0.56, 8.3, 9.3, 9.8], "RPBE": [0.26, 0.34, 10.2, 10.7, 11.0], "bonds_at_the_saddle": "O–H 1.38 Å, H–O 1.11 Å", "log10_prefactor": 14.2}, {"step": "H2O* → H2O(g)", "times": "3/2", "rev-vdW-DF2": [0.31, 0.31, 11.7, 12.1, 12.3], "r²SCAN+rVV10": [0.44, 0.44, 10.2, 10.8, 11.3], "optB88-vdW": [0.32, 0.32, 11.5, 11.9, 12.2], "RPBE": [-0.04, 0.0, 13.0, 13.1, 13.1], "log10_prefactor": 14.8}, {"step": "H* + O* → OH*", "rev-vdW-DF2": [-0.57, 1.07, 2.8, 4.7, 6.1], "r²SCAN+rVV10": [-0.5, 1.22, 1.2, 3.4, 5.0], "optB88-vdW": [-0.58, 1.1, 2.5, 4.5, 5.9], "RPBE": [-0.58, 1.05, 3.1, 4.9, 6.3], "bonds_at_the_saddle": "O–H 1.52 Å", "log10_prefactor": 14.1}]}, {"dose": "H2O2", "sum": "5/2 H2O2(g) → 5/2 H2O(g) + 5/2 O*", "steps": [{"step": "H2O2(g) → H2O2*", "times": "5/2", "rev-vdW-DF2": [-0.38, 0.0, 5.1, 5.1, 5.1], "r²SCAN+rVV10": [-0.54, 0.0, 5.1, 5.1, 5.1], "optB88-vdW": [-0.42, 0.0, 5.1, 5.1, 5.1], "RPBE": [0.07, 0.07, 1.9, 2.2, 2.5]}, {"step": "H2O2* → 2 OH*", "times": "5/2", "rev-vdW-DF2": [-3.24, 0.08, 11.9, 12.0, 12.1], "r²SCAN+rVV10": [-3.82, 0.05, 12.1, 12.2, 12.3], "optB88-vdW": [-3.26, 0.07, 11.9, 12.0, 12.1], "RPBE": [-2.69, 0.2, 10.6, 10.9, 11.2], "bonds_at_the_saddle": "O–O 1.53 Å", "log10_prefactor": 12.7}, {"step": "2 OH* → H2O* + O*", "times": "5/2", "values": "as above"}, {"step": "H2O* → H2O(g)", "times": "5/2", "values": "as above"}]}]}, "competing_reactions": {"fastest_steps_of_each_reactant_and_ligand": {"Cu(Me-amd)*": [{"step": "Cu(Me-amd)* → Cu* + Me-amd*", "values": "as above"}, {"step": "Cu(Me-amd)* + H* → Cu* + HMe-amd*", "note": "Its top is the highest of several saddles.", "rev-vdW-DF2": [0.05, 0.77, 6.0, 7.3, 8.3], "r²SCAN+rVV10": [0.33, 0.94, 4.1, 5.8, 7.0], "optB88-vdW": [0.02, 0.79, 5.6, 7.1, 8.1], "RPBE": [-0.3, 0.68, 6.8, 8.1, 8.9], "bonds_at_the_saddle": "Cu–N 1.99 Å, N–H 1.57 Å", "log10_prefactor": 14.1}, {"step": "Cu(Me-amd)* + O* → Cu(CH3NC(CH3)NCH2)* + OH*", "rev-vdW-DF2": [0.03, 0.8, 5.9, 7.1, 8.0], "r²SCAN+rVV10": [-0.05, 0.95, 4.2, 5.7, 6.8], "optB88-vdW": [0.13, 0.82, 5.6, 6.9, 7.8], "RPBE": [-0.08, 0.76, 6.3, 7.5, 8.3], "bonds_at_the_saddle": "C–H 1.46 Å, H–O 1.15 Å", "log10_prefactor": 14.1}, {"step": "Cu(Me-amd)* → Cu(Me-amd)(g)", "rev-vdW-DF2": [3.0, 3.0, -11.6, -6.2, -2.5], "r²SCAN+rVV10": [3.62, 3.62, -18.2, -11.6, -7.1], "optB88-vdW": [3.09, 3.09, -12.6, -7.0, -3.2], "RPBE": [1.47, 1.47, 4.7, 7.2, 9.0], "log10_prefactor": 20.2}], "H2O2*": [{"step": "H2O2* → 2 OH*", "values": "as above"}, {"step": "H2O2* → H2O2(g)", "rev-vdW-DF2": [0.38, 0.38, 11.4, 12.0, 12.3], "r²SCAN+rVV10": [0.54, 0.54, 9.8, 10.6, 11.2], "optB88-vdW": [0.42, 0.42, 11.1, 11.7, 12.1], "RPBE": [-0.07, 0.0, 13.0, 13.1, 13.1], "log10_prefactor": 15.3}, {"step": "Me-amd* + H2O2* → HMe-amd* + OOH*", "rev-vdW-DF2": [-0.12, 0.0, 12.1, 11.8, 11.5], "r²SCAN+rVV10": [-0.18, 0.0, 12.7, 12.3, 12.0], "optB88-vdW": [-0.15, 0.0, 12.1, 11.8, 11.6], "RPBE": [-0.02, 0.34, 7.6, 8.1, 8.4], "bonds_at_the_saddle": "O–H 1.22 Å, N–H 1.29 Å", "log10_prefactor": 11.8}], "Me-amd*": [{"step": "Me-amd* + H2O2* → HMe-amd* + OOH*", "values": "as above"}, {"step": "Me-amd* + O* → CH3NC(CH3)NCH2* + OH*", "values": "as above"}, {"step": "Me-amd* → CH3NC(CH3)NCH2* + H*", "rev-vdW-DF2": [0.62, 1.21, 1.4, 3.4, 4.8], "r²SCAN+rVV10": [0.46, 1.18, 1.7, 3.6, 5.0], "optB88-vdW": [0.7, 1.29, 0.6, 2.7, 4.2], "RPBE": [0.85, 1.39, -0.5, 1.8, 3.4], "bonds_at_the_saddle": "C–H 1.85 Å", "log10_prefactor": 14.0}]}, "the_precursor_alone": {"about": "One dose and purge of the precursor on the clean face at 400 °C, in rev-vdW-DF2's simulation.", "gases_given_off_less_taken_up_per_nm2": {"CH3NC(CH3)NCH2(g)": 120000, "[Cu(Me-amd)]2(g)": -120000, "HMe-amd(g)": 120000, "H2(g)": 2400, "CH3CHNCH3(g)": 78, "HCN(g)": 76, "CH3NCCH2(g)": 0.046}, "left_on_each_nm2": {"CN*": 2.0}, "one_of_its_routes": "[Cu(Me-amd)]2(g) → 2 Cu(s) + HMe-amd(g) + CH3NC(CH3)NCH2(g)", "steps": [{"step": "[Cu(Me-amd)]2(g) → 2 Cu(Me-amd)*", "values": "as above"}, {"step": "Cu(Me-amd)* → Cu* + Me-amd*", "times": "2", "values": "as above"}, {"step": "Me-amd* → CH3NC(CH3)NCH2* + H*", "values": "as above"}, {"step": "Me-amd* + H* → HMe-amd*", "rev-vdW-DF2": [-0.02, 0.79, 5.1, 6.5, 7.5], "r²SCAN+rVV10": [0.19, 0.92, 3.7, 5.3, 6.5], "optB88-vdW": [-0.05, 0.83, 4.6, 6.1, 7.2], "RPBE": [-0.26, 0.82, 4.7, 6.2, 7.3], "bonds_at_the_saddle": "N–H 1.51 Å", "log10_prefactor": 13.4}, {"step": "HMe-amd* → HMe-amd(g)", "rev-vdW-DF2": [1.0, 1.0, 7.5, 9.1, 10.3], "r²SCAN+rVV10": [1.24, 1.24, 4.8, 7.0, 8.4], "optB88-vdW": [1.09, 1.09, 6.5, 8.3, 9.6], "RPBE": [-0.1, 0.0, 13.0, 13.1, 13.1], "log10_prefactor": 17.9}, {"step": "CH3NC(CH3)NCH2* → CH3NC(CH3)NCH2(g)", "rev-vdW-DF2": [1.54, 1.54, 2.7, 5.4, 7.3], "r²SCAN+rVV10": [2.03, 2.03, -2.5, 1.1, 3.6], "optB88-vdW": [1.55, 1.55, 2.6, 5.3, 7.2], "RPBE": [0.09, 0.09, 13.0, 13.1, 13.1], "log10_prefactor": 19.0}, {"step": "Cu* → Cu(s)", "times": "2", "values": "as above"}]}, "by_thermodynamics": {"about": "Each reactant's most favourable overall reaction by itself or with the film, whatever its rate, among the calculated solids and this network's gases, by rev-vdW-DF2's free energy at 300 °C.", "[Cu(Me-amd)]2": {"reaction": "[Cu(Me-amd)]2(g) → 2 Cu(s) + 7/2 C(s) + 2 N2(g) + 9/2 CH4(g)", "electronic energy, and free energy at 200, 300 and 400 °C with each gas at 1 bar, in eV": {"rev-vdW-DF2": [-3.66, -7.67, -8.4, -9.12], "r²SCAN+rVV10": [-4.01, -8.01, -8.75, -9.47], "optB88-vdW": [-3.77, -7.77, -8.5, -9.22], "RPBE": [-4.33, -8.33, -9.06, -9.79]}, "agreement": "The functionals agree on the sign at 300 °C, where they differ by up to 0.66 eV, or 8% of its mean size."}, "H2O2": {"reaction": "2 Cu(s) + H2O2(g) → Cu2O(s) + H2O(g)", "electronic energy, and free energy at 200, 300 and 400 °C with each gas at 1 bar, in eV": {"rev-vdW-DF2": [-2.42, -2.42, -2.41, -2.4], "r²SCAN+rVV10": [-2.62, -2.61, -2.61, -2.6], "optB88-vdW": [-2.62, -2.61, -2.6, -2.6], "RPBE": [-2.12, -2.12, -2.11, -2.1]}, "agreement": "The functionals agree on the sign at 300 °C, where they differ by up to 0.50 eV, or 21% of its mean size."}}, "decomposition_in_the_gas": {"method": "Single points in Gaussian bases in our DFT code, on PBE0-D3(BJ) structures, for the single steps that a search with the learned potential OrbMol-v2 found likeliest. Saddles have transition-state theory's rates, and bonds that break without one a ceiling, from rejoining at every collision. The rates are for 10 Pa of the vapour in 100 Pa of N2, and are forward ones alone, so less is lost where the products rejoin. Surfaces, chains and routes of several steps aren't counted, and can be far faster. Against 5 measured rates of silanes' and aluminium alkyls' eliminations at high pressure, the rates were off by a mean factor of 18.1 in ωB97M-V, 19.8 in PBE0-D3(BJ) and 86.0 in r²SCAN-D4. As free-energy barriers, in ωB97M-V, 8 differences between them of over 0.2 eV (0.68 on average) were 29% off, and 100% had the right sign. So ωB97M-V missed our pass mark (tenfold, with differences under 50% off and 85% right in sign). No transition metal's rate was checked, nor the slowing at low pressure. These rates aren't in the simulation.", "[Cu(Me-amd)]2": {"fastest_at_400_°C": "Cu(Me-amd) → CuH + CH3NC(CH3)NCH2", "doubts": ["These are the rates of the route through single Cu(Me-amd) alone, and neither the vapour's rate nor a ceiling on it: at 300 °C it's mostly oligomers, which may decompose far faster by themselves."], "log10 of the calculated channels' forward rate per second at 200, 300 and 400 °C": {"ωB97M-V": [-14.0, -7.5, -3.3], "PBE0-D3(BJ)": [-16.1, -9.0, -4.3], "r²SCAN-D4": [-18.1, -10.8, -6.0], "ωB97M(2)": [-18.1, -10.6, -5.7], "CCSD(T)": [-17.8, -10.3, -5.5]}, "notes_on_the_results": {"doubts": ["The splitting of Cu2(Me-amd)2 isn't counted as decomposition. In ωB97M-V, under 0.1% of the formula units in 10 Pa are single Cu(Me-amd) at 100 °C, and under 0.1% at 400 °C. The total lacks their reactions with each other, and the oligomers' own channels."]}}, "H2O2": {"fastest_at_400_°C": "H2O2 → 2 OH", "doubts": ["The total lacks H2O2 → H2 + O2, which has no rate but may be faster."], "log10 of a ceiling on the calculated channels' forward rate per second at 200, 300 and 400 °C": {"ωB97M-V": [-11.9, -8.1, -5.5], "PBE0-D3(BJ)": [-11.1, -7.5, -4.9], "r²SCAN-D4": [-10.5, -7.0, -4.5], "ωB97M(2)": [-12.1, -8.3, -5.6], "CCSD(T)": [-11.5, -7.8, -5.2]}}}}, "simulated_growth": {"about": "Simulated every 25 °C. Growth is the metal's atoms a nm² in the last cycle, and counts from 0.15. It's unlimited, as in chemical vapour deposition, if it's over 30 or if a dose of the precursor by itself still deposits over a quarter as much after 200 to 1,900 s of it, on the shared steps, which lack any traps or routes that this cycle's add. That deposit may then still be changing, by tenfold or more. What one reactant deposits otherwise is named at about that share, and etching is a net loss of the metal. Such rates assume an endless supply of gas. Self-limited growth needn't be saturated, since the cycle may clear the residues that stop a reactant by itself. A window is where growth is self-limited, the metal's share of the deposit is within 9 at.% of the film's, the precursor doesn't go on depositing with its residues, and no foreign solid is named. One is named only if it's favoured at the end of every dose (in unlimited growth, of the precursor's), among the elements and the incomplete set of compounds, nearly all binary, that were calculated. The face also has to hold over one atom a nm² of each of its foreign elements, even if only in whole ligands, so a solid may be favoured within a window too. Of several, the one that gains most for each of its atoms is named, though another may be more stable. Wherever growth passed those tests as self-limited, up to five cycles were also run with the precursor's dose 100 times as long, and likewise with that of any co-reactant with Al or Zn. The precursor's part of a deposit is its metal, and that co-reactant's is all the rest. Unless that part was then under 4.5 atoms a nm², or under 7.5 times the usual growth, whole runs followed with the dose 10 and 100 times as long, and one that swings gives its mean. A rise from one length to the next is steep if each usual dose's length adds over 0.15 atoms a nm², and over a quarter of the usual growth. Growth doesn't count as self-limited where that part passes 45 atoms a nm² (80 for the precursor on a metal, with a co-reactant of Si or B, or with one of Al or Zn where the precursor alone deposits under 0.15) with or after a steep rise, even if it then levels off. Where the hundredfold dose gave under 45, but over 13.5 and over 22.5 times the usual growth, a dose 1,000 times as long was run too, which counts only if its own rise is steep. All those runs start from the clean face, which a longer dose can poison sooner, so a rise can be missed. The amounts are given up to 400 °C, and not for the further runs. All four functionals put every checked deposition from a halide, a carbonyl or RuO4 too far uphill, by about half of its enthalpy's mean size, so a lack of growth, or etching, may be false even where they agree.", "doubt": "As the precursor lands, a ligand already lets go of much of its hold on the metal, so its binding includes that, and its first barriers aren't those of the whole molecule. Whether a search finds such a form is partly chance, and can make similar precursors' binding differ by over 2 eV. The precursor's carbon has no sink in the model's main runs, so any that stays shuts the face, and limits the growth by assumption. A lack of deposition by the precursor alone, or a window's upper end, is therefore no sign that it's stable. In the other limit, if its carbon can also become graphite with no barrier, which may be too easy, the precursor alone first goes on depositing at 125 °C in rev-vdW-DF2. Only bare C atoms and chains become graphite, so any other fragments can jam the face, and delay that by over 100 K. Near or below the simulated amounts of N* and O*, DFT's layers rebuild the face or react, so their saturation is unsure, and a real face may go on reacting.", "rev-vdW-DF2": {"outcomes": {"50 °C": "no growth of Cu, with solid C favoured", "75 °C": "no growth of Cu, with solid CuO favoured", "125 °C": "growth; the deposit rises steeply with a longer dose of [Cu(Me-amd)]2, to several layers", "150 to 375 °C": "unlimited growth", "400 to 525 °C": "unlimited growth, with solid C favoured", "550 to 650 °C": "unlimited growth"}, "°C": [100, 150, 200, 250, 300, 350, 400], "Cu in a cycle": [0.61, 20, 150, 2300, 23000, 120000, 240000], "Cu from the precursor alone, with no sink for its carbon": [0.11, 6.2, 170, 2400, 23000, 120000, 240000], "Cu from the precursor alone, if its residues can form solids, and its carbon graphite, with no barrier": [0.11, 6.2, 170, 2400, 23000, 120000, 240000], "atoms a nm² in a cycle with longer doses of [Cu(Me-amd)]2": {"100 °C, where a longer dose's amounts are still changing": {"times as long": [1, 10, 100, 1000], "Cu": [0.61, 4.0, 30, 220]}, "125 °C, where a longer dose's amounts are still changing": {"times as long": [1, 10, 100], "Cu": [2.9, 23, 160]}}, "still_changing_in_the_last_cycle": "100 to 125 and 175 to 200 °C", "earlier_cycles_that_did_grow_where_the_last_doesn't,_if_ten_or_more": {"75 °C": 11}, "C left in broken ligands by its first dose": [0.28, 2.1, 1.2, 0.32, 0.34, 1.1, 2.0], "at_75_°C_where_the_cycles_give_no_growth": {"left_on_each_nm2": {"O*": 8.4, "N*": 2.5, "CuO(Me-amd)*": 1.3}, "most_limiting_step": "CuO(Me-amd)* → CuO* + Me-amd*, in the dose and purge of H2O2. Its barrier on the bare face is 0.80 eV. Made ten times faster both ways, it raises the growth a few cycles later from 7.1e-06 to 4.9e-05, the most of 2 tried that pile up no residue. Over the last 20 of 200 more cycles the mean growth is 6.9e-06 with that haste, and 1.2e-06 without."}}, "r²SCAN+rVV10": {"outcomes": {"50 to 75 °C": "no growth of Cu, with solid C favoured", "100 to 125 °C": "no growth of Cu, with solid CuO favoured", "150 to 175 °C": "unlimited growth, with solid CuO favoured", "200 °C": "unlimited growth, with solid C favoured", "225 to 250 °C": "unlimited growth, with solid Cu3N (which is unstable to its elements at 300 °C, and so stands for an impure film) favoured", "275 to 375 °C": "unlimited growth", "400 to 650 °C": "unlimited growth, with solid C favoured"}, "°C": [100, 150, 200, 250, 300, 350, 400], "Cu in a cycle": [0, 0.22, 0.62, 450, 27000, 150000, 240000], "Cu from the precursor alone, with no sink for its carbon": [1.7, 37, 81, 1800, 33000, 170000, 240000], "Cu from the precursor alone, if its residues can form solids, and its carbon graphite, with no barrier": [1.7, 37, 81, 1800, 33000, 170000, 240000], "still_changing_in_the_last_cycle": "175 to 250 °C", "C left in broken ligands by its first dose": [0.32, 1.7, 4.7, 1.5, 1.5, 2.0, 4.1], "at_125_°C_where_the_cycles_give_no_growth": {"left_on_each_nm2": {"O*": 8.9, "N*": 5.4, "CuO(Me-amd)*": 0.093}, "most_limiting_step": "The face is still slowly filling with N, of which the doses remove less than they bring."}}, "optB88-vdW": {"outcomes": {"50 °C": "no growth of Cu, with solid CuO favoured", "75 °C": "no growth of Cu, with solid C favoured", "100 to 150 °C": "no growth of Cu, with solid CuO favoured", "175 to 225 °C": "unlimited growth, with solid Cu3N (which is unstable to its elements at 300 °C, and so stands for an impure film) favoured", "250 to 400 °C": "unlimited growth", "425 to 500 °C": "unlimited growth, with solid C favoured", "525 to 650 °C": "unlimited growth"}, "°C": [100, 150, 200, 250, 300, 350, 400], "Cu in a cycle": [0, 0, 37, 500, 5600, 36000, 160000], "Cu from the precursor alone, with no sink for its carbon": [0.13, 1.8, 30, 490, 5600, 36000, 160000], "Cu from the precursor alone, if its residues can form solids, and its carbon graphite, with no barrier": [0.13, 1.8, 30, 490, 5600, 36000, 160000], "still_changing_in_the_last_cycle": "175 and 225 °C", "C left in broken ligands by its first dose": [0, 0.39, 0.29, 0.1, 0.036, 0.19, 0.43], "at_150_°C_where_the_cycles_give_no_growth": {"left_on_each_nm2": {"O*": 8.9, "N*": 5.7, "CuO(Me-amd)*": 0.32}, "most_limiting_step": "The face is still slowly filling with C, of which the doses remove less than they bring."}}, "RPBE": {"outcomes": {"50 to 100 °C": "no growth of Cu", "125 to 375 °C": "no growth of Cu, with solid Cu2O favoured", "400 to 650 °C": "unlimited growth"}, "°C": [100, 150, 200, 250, 300, 350, 400], "Cu in a cycle": [0, 0, 0, 0, 0, 0.013, 0.17], "Cu from the precursor alone, with no sink for its carbon": [0, 0, 0, 0, 0, 0.012, 0.12], "Cu from the precursor alone, if its residues can form solids, and its carbon graphite, with no barrier": [0, 0, 0, 0, 0, 0.012, 0.12], "C left in broken ligands by its first dose": [0, 0, 0, 0, 0, 0, 0], "at_375_°C_where_the_cycles_give_no_growth": {"left_on_each_nm2": {"O*": 6.7}, "most_limiting_step": "Cu(Me-amd)(g) → Cu(Me-amd)*, in the dose and purge of [Cu(Me-amd)]2. Its barrier on the bare face is 0.00 eV. Made ten times faster both ways, it raises the growth a few cycles later from 0.05 to 0.5, the most of 12 tried that pile up no residue. Over the last 20 of 200 more cycles the mean growth is 0.5 with that haste, and 0.05 without."}}, "rev-vdW-DF2, if every adsorbate crowds every other": {"50 to 375 °C": "no growth of Cu, with solid CuO favoured", "400 to 500 °C": "no growth of Cu, with solid Cu2O favoured", "525 °C": "unlimited growth, with solid C favoured", "550 to 650 °C": "unlimited growth"}}, "one_simulated_cycle": {"about": "Cycle 100 of rev-vdW-DF2's simulation at 125 °C, on each nm². Only the largest amounts are given.", "doses": [{"dose": "[Cu(Me-amd)]2", "gases_given_off_less_taken_up": {"CH3NC(CH3)NCO(g)": 2.7, "H2O(g)": 2.4, "H2(g)": 1.6, "[Cu(Me-amd)]2(g)": -1.4, "HMe-amd(g)": 0.17}, "left_after_its_purge": {"N*": 4.7, "O*": 2.7}}, {"dose": "H2O2", "gases_given_off_less_taken_up": {"H2O(g)": 5.1, "H2O2(g)": -5.1}, "left_after_its_purge": {"O*": 7.8, "N*": 4.7}}]}, "simulated_window_up_to_400_°C": {"rev-vdW-DF2": "none", "r²SCAN+rVV10": "none", "optB88-vdW": "none", "RPBE": "none", "agreement": "No functional has one.", "rev-vdW-DF2, if every adsorbate crowds every other": "none", "solids_within_a_cycle": "At 125 °C rev-vdW-DF2 favours solid Cu3N (which is unstable to its elements at 300 °C, and so stands for an impure film) after [Cu(Me-amd)]2, by 0.04 eV an atom; and CuO after H2O2, by 0.15 eV an atom. The model keeps such atoms on top, for another dose to remove, so a real film may be less pure, or that solid."}}